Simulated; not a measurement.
{"formula": "Ra3MnO5", "space_group": "I4/mcm", "property": "orbital make-up of the electronic states", "method": {"name": "r²SCAN+U (U = 1.7 eV on Mn), with Löwdin's projections of the states", "program": "our DFT code", "known_error": "In our tests on eleven compounds of Cr to Ni, VASP's U, which acts on other orbitals than our DFT code's, gave the d states 1 to 9 points more of the valence edge, in one made the lowest empty state another band's, and moved the d states' centre up by up to 0.4 eV and the anion's p down by up to 0.6 in the five where those were compared, while another choice of orbitals often changes a share by 10 to 60% of itself."}, "notes": ["Our DFT code projects the states on free atoms' orbitals, made orthogonal by Löwdin's method, and our own script averages over energy, so counts and shares are approximate.", "A shell's centre is the mean energy of the middle 80% of its filled states, over all its element's atoms, and its marks are the means around their 10% and 90% points. Its count includes its share of the bonds, so a formally empty shell has one too.", "What a shell has below the lowest energy that is counted, as in the 2s bands of N, O and F, is left out, so its count can be short.", "Energies are from the valence-band top, and states are counted down to −12 eV. A shell may have gaps between its marks, so its centre is a mean and needn't be a level. Weight in a distant band can pull a mark far out, and the centre too.", "The U lowers the filled states of the shell that it acts on and raises the empty ones, so these figures depend on its size.", "The shares of the highest filled and the lowest empty state are means over any states that are degenerate with them. Those within 0.3 eV can differ, since a flatter band nearby can outweigh that state.", "The rest of the states lies in shells that aren't named, such as most elements' outer s, or in no orbital, as between the atoms. Most metals' empty p shells aren't projected on, so their neighbours' counts and shares take in part of that weight.", "The empty d shell of Ra is projected on for the shares, and not for the counts.", "The d shell of Ra is wide enough to take in part of the neighbours' states, so its weight in the filled states can be too high.", "The values leave out spin–orbit coupling.", "The remaining notes are on the crystal's structure and ground state.", "Nearly all the compounds of Ra from which the hull is built are copies of like elements' compounds, so a missing competing phase is likelier than usual.", "In our tests on oxides, the gap in r²SCAN with a U missed measured ones by 0.5 eV on average, and was about as often too wide as too narrow.", "r²SCAN+U can choose the wrong magnetic order, or give one to a crystal that really has none."], "caution": "The crystal's structure or ground state is in some doubt; see the notes after the results.", "values": {"filled_shells": {"Mn 3d": {"electrons_per_atom": 4.9, "centre_eV": -4.23, "lower_mark_eV": -5.8, "upper_mark_eV": -0.8}, "O 2p": {"electrons_per_atom": 5.2, "centre_eV": -2.8, "lower_mark_eV": -4.9, "upper_mark_eV": -0.8}}, "shares_within_0.3_eV_of_the_valence_band_top_percent": {"O 2p": 65, "Mn 3d": 26, "Ra 6d": 3, "the rest": 6}, "shares_within_0.3_eV_of_the_conduction_band_bottom_percent": {"Mn 3d": 48, "O 2p": 43, "Ra 6d": 3, "the rest": 6}, "shares_of_the_highest_filled_state_percent": {"O 2p": 60, "Mn 3d": 34, "Ra 6d": 1, "the rest": 4}, "shares_of_the_lowest_empty_state_percent": {"Mn 3d": 51, "O 2p": 40, "Ra 6d": 3, "the rest": 6}}, "structure": {"cell": {"a": 7.462, "c": 12.147}, "sites": [["Ra", "4a", 0, 0, 0.25], ["Ra", "8h", 0.179, 0.679, 0], ["Mn", "4b", 0, 0.5, 0.25], ["O", "4c", 0, 0, 0], ["O", "16l", 0.1271, 0.6271, 0.3463]], "relaxed_in": "r²SCAN+U (U = 1.7 eV on Mn)", "starting_structure": "a guess, made by putting other elements into another crystal's structure, with its cell estimated from like compounds, by learned potentials and a fit to DFT's volumes"}, "ground_state": {"method": "r²SCAN+U", "program": "our DFT code", "energy_above_hull_meV_per_atom": 34, "magnetic_order": "antiferromagnetic"}, "notes_on_the_results": {"notes": ["The remaining notes are on the crystal's structure and ground state.", "The electrons with a U may settle in several states, and this is the lowest that a search found in this cell."]}, "run_times": {"this_property": ["Our DFT code, r²SCAN+U single point with density of states, 2 runs (18 atoms, 4×4×4 k-mesh, 9×9×9 k-mesh for the density of states, spin-polarised): 2.9 to 3.1 min each on 16 vCPUs (Intel Xeon).", "Of these, the runs added for the analysis of the shells (methods run: r²SCAN+U) used 46 vCPU-minutes.", "Of these, the runs added for the analysis of the band edges (methods run: r²SCAN+U) used 50 vCPU-minutes.", "A calculation may also rest on runs that weren't added for it."]}}